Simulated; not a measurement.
{"formula": "Y6PtTe5", "space_group": "C2/m", "property": "Bader charges", "method": {"name": "r²SCAN+rVV10, with Bader's analysis of the density", "program": "our DFT code", "known_error": "In our tests on over 100 crystals, our DFT code's and VASP's mean charges of an element differed by 0.01 e in the median, and by about 0.3 e at most, in perchlorates, where our DFT code's match a calculation with all the electrons."}, "notes": ["A Bader charge is not an oxidation state: in a salt it's usually smaller, and in an alloy it also counts how the atoms share the space.", "Our own script averages the atoms' charges, and gives any maximum of the density on a bond between two like atoms of a non-metal or metalloid to those atoms.", "Electrons between the atoms, as in an electride, count as an atom's unless the density has a maximum there.", "The values leave out spin–orbit coupling."], "values": {"mean_charges_e": {"Y": 1.72, "Pt": -3.08, "Te": -1.45}, "mean_basin_volumes_Å3": {"Y": 16.8, "Pt": 39.9, "Te": 41.5}}, "structure": {"cell": {"a": 7.55, "b": 13.033, "c": 7.505, "beta": 109.45}, "sites": [["Y", "4i", 0.2199, 0, 0.766], ["Y", "8j", 0.2233, 0.1495, 0.2252], ["Pt", "2a", 0, 0, 0], ["Te", "2d", 0, 0.5, 0.5], ["Te", "4g", 0, 0.3355, 0], ["Te", "4h", 0, 0.1801, 0.5]], "relaxed_in": "r²SCAN+rVV10", "starting_structure": "a calculated one from the Alexandria database"}, "ground_state": {"method": "r²SCAN+rVV10", "program": "our DFT code", "energy_above_hull_meV_per_atom": 0, "magnetic_order": "none"}, "run_times": {"this_property": ["Our DFT code, r²SCAN+rVV10 single point with Bader charges (12 atoms, 294 k-points): 27 s on 16 vCPUs (AMD EPYC)."]}}